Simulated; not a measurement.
{"formula": "TiRuRhGa", "space_group": "F-43m", "property": "Seebeck coefficient against doping and temperature", "of": {"carriers": "electrons"}, "method": {"name": "Boltzmann equation at a constant relaxation time, on r²SCAN's bands with spin–orbit coupling", "program": "The DFT code and BoltzTraP2 26.3.1", "known_error": "In our tests on six undoped semimetals at 300 K, it had the wrong sign in four, and missed the measured coefficients by 9 to 177 μV/K. In later tests with the DFT code on ScAs and WSi₂, whose bands overlap by over 1 eV, it had the right signs, and missed their small coefficients by up to 7 μV/K. Our only test on a doped crystal whose bands overlap by over 0.1 eV in r²SCAN was Cu₃SbSe₄, which is really a semiconductor, and there it missed measured coefficients by up to 340 μV/K."}, "notes": ["BoltzTraP2 interpolated the bands from 485 k-points that symmetry leaves distinct, and misses further points near the edges by about 1 meV.", "In an intermetallic compound of a transition metal, HSE06 can make the gap far too wide.", "Each mass is that of one parabolic band with as many electrons and the same conductivity or Seebeck coefficient. Those are of the electrons alone, and count the undoped crystal's own among them.", "While one sign of carrier conducts, the coefficient depends on how the relaxation time changes with energy, and not on its length. The second set of values has scattering in proportion to the density of states, which in doped crystals missed measurements by more, nearly always falling short, and sometimes had the wrong sign. Among undoped semimetals it had the measured sign in CoSi, NbP, NbAs, TaAs and ScAs, but on r²SCAN's bands not in Fe₂VAl.", "Doping only moves the Fermi level in the static crystal's bands, which is crude at 10²¹ per cm³. Phonon drag and polarons are left out, and whether the crystal can be so doped or so heated isn't calculated."], "caution": "Some of these results are doubtful; see the notes after them.", "values": {"net_doping_per_cm3": [1e+18, 1e+19, 1e+20, 1e+21], "seebeck_coefficient_microvolt_per_K": {"300 K": [-39, -41, -57, -47], "600 K": [-25, -27, -44, -78], "900 K": [-9, -11, -24, -84]}, "seebeck_coefficient_with_scattering_by_density_of_states_microvolt_per_K": {"300 K": [82, 82, 75, -13], "600 K": [71, 71, 75, 34], "900 K": [66, 66, 70, 70]}, "conductivity_over_relaxation_time_1e18_per_ohm_m_s": {"300 K": [25, 25, 28, 65], "600 K": [33, 33, 35, 62], "900 K": [43, 43, 43, 60]}, "undoped_seebeck_coefficient_microvolt_per_K": {"300 K": -39, "600 K": -25, "900 K": -9}, "undoped_seebeck_coefficient_with_scattering_by_density_of_states_microvolt_per_K": {"300 K": 82, "600 K": 71, "900 K": 66}, "undoped_conductivity_over_relaxation_time_1e18_per_ohm_m_s": {"300 K": 25, "600 K": 33, "900 K": 43}, "undoped_carriers_of_each_sign_per_cm3": {"300 K": 1.4e+20, "600 K": 2e+20, "900 K": 2.9e+20}, "fermi_level_above_the_conduction_band_bottom_eV": {"300 K": [0.01, 0.01, 0.03, 0.13], "600 K": [-0.02, -0.02, 0.0, 0.11], "900 K": [-0.05, -0.05, -0.04, 0.08]}, "conductivity_mass_in_electron_masses": {"300 K": [0.41, 0.41, 0.41, 0.49], "600 K": [0.48, 0.48, 0.48, 0.55], "900 K": [0.57, 0.57, 0.58, 0.65]}, "seebeck_mass_in_electron_masses": {"300 K": [2.6, 2.6, 2.5, 2.0], "600 K": [2.3, 2.3, 2.3, 2.1], "900 K": [2.2, 2.2, 2.2, 2.1]}, "highest_power_factor_over_relaxation_time_1e10_W_per_m_K2_s": {"300 K": 17, "600 K": 38, "900 K": 42}, "doping_at_that_power_factor_per_cm3": {"300 K": 5e+20, "600 K": 1e+21, "900 K": 1e+21}, "seebeck_coefficient_at_that_power_factor_microvolt_per_K": {"300 K": -61, "600 K": -78, "900 K": -84}, "overlap_of_these_bands_eV": 0.22}, "structure": {"cell": {"a": 6.054}, "sites": [["Ti", "4a", 0, 0, 0], ["Ru", "4c", 0.25, 0.25, 0.25], ["Rh", "4d", 0.75, 0.75, 0.75], ["Ga", "4b", 0.5, 0.5, 0.5]], "relaxed_in": "r²SCAN", "starting_structure": "a calculated one from the Alexandria database"}, "ground_state": {"method": "r²SCAN", "program": "dft", "energy_above_hull_meV_per_atom": 0, "magnetic_order": "none"}, "notes_on_the_results": {"notes": ["The undoped crystal's own electrons and holes change the coefficient by 10 μV/K or more up to 10²¹ per cm³ at 300 K, up to 10²¹ at 600 K and up to 10²¹ at 900 K, and the second set's often at heavier doping and lower temperature too. Those values hang on the overlap, and on giving electrons and holes the same relaxation time. HSE06 gives these bands a gap of 0.09 eV.", "The bands have an overlap of 0.22 eV, against an overlap of 0.24 eV without spin–orbit coupling. A narrow gap or an overlap can change much with the method, and these results with it.", "Within 0.3 eV of their bottom, the conduction bands have minima at a point near k = (0.63, 0, 0) (6 valleys) and at Γ (one valley, 0.26 eV higher). Here k is in the reciprocal axes of the conventional cell. Valleys with a barrier of under 15 meV between them count as one.", "If the real crystal has a gap, even HSE06 may leave it too narrow or closed, since the structure was relaxed without one, which can move the bonds that set it.", "The undoped values hang on the overlap, and the coefficient above all on the assumption that electrons and holes have the same relaxation time. At 300, 600 and 900 K the two sets disagree even in its sign, so the bands alone don't settle it.", "The highest power factor is sought among the dopings of 10¹⁷ to 10²¹ per cm³ that give the coefficient the carriers' own sign, and leave the Fermi level within 0.5 eV of the overlap. At 600 and 900 K it is still rising at one of those limits. At 300, 600 and 900 K its coefficient is under 100 μV/K in size, so the carriers' own conduction of heat would leave a poor thermoelectric."]}, "run_times": {"this_property": ["r²SCAN+SOC single point with band energies, 2 runs (4 atoms, 1,024 k-points): 14 s (bands at 35 k-points) and 22 s (bands at 108 k-points) on 4 vCPUs (AMD EPYC).", "r²SCAN+SOC single point with band energies, 2 runs (4 atoms, 1,024 k-points): 11 s (bands at 159 k-points) and 14 s (bands at 215 k-points) on 16 vCPUs (AMD EPYC).", "BoltzTraP2, band interpolation and Boltzmann transport (4 atoms, 14 bands, 485 irreducible k-points): 43 s on 4 vCPUs (AMD EPYC).", "BoltzTraP2, band interpolation and search for valleys (4 atoms, 14 bands, 485 irreducible k-points): 50 s on 4 vCPUs (Intel Xeon).", "Together these used 15 vCPU-minutes."]}}